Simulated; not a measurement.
{"formula": "MgMo4Ir5", "space_group": "P4/mmm", "property": "Mössbauer parameters", "of": {"nucleus": "193Ir"}, "method": {"name": "r²SCAN", "program": "dft", "known_error": "These runs use's own PAW data, which differ from the ground state's."}, "notes": ["Spin–orbit coupling is left out, which can move the gradients at and beside Ir. In our tests it moved some heavy elements' by next to nothing, and Bi's in Bi₂Se₃ by over half."], "caution": "Some of these results are doubtful; see the notes after them.", "values": {"sites": {"Ir1": {"isomer_shift_mm_per_s": 0.96, "quadrupole_splitting_mm_per_s": -0.09}, "Ir2": {"isomer_shift_mm_per_s": 0.96, "quadrupole_splitting_mm_per_s": 3.32, "Vzz_1e21_V_per_m2": 21.5, "asymmetry": 0, "Vzz_axis": "along c"}, "Ir3": {"isomer_shift_mm_per_s": 0.97, "quadrupole_splitting_mm_per_s": -0.03}}, "mean_isomer_shift_mm_per_s": 0.97}, "structure": {"cell": {"a": 2.786, "c": 19.064}, "sites": [["Mg", "1a", 0, 0, 0], ["Mo", "2g", 0, 0, 0.1957], ["Mo", "2g", 0, 0, 0.3986], ["Ir", "1d", 0.5, 0.5, 0.5], ["Ir", "2h", 0.5, 0.5, 0.1015], ["Ir", "2h", 0.5, 0.5, 0.2989]], "relaxed_in": "r²SCAN", "starting_structure": "a calculated one from the Alexandria database"}, "ground_state": {"method": "r²SCAN", "program": "dft", "energy_above_hull_meV_per_atom": 22, "magnetic_order": "none"}, "notes_on_the_results": {"notes": ["The parameters are for atoms at rest. Velocities are for the γ ray of 73 keV. The splitting has the sign of eQVzz, for the ground level's tabulated quadrupole moment Q of +751 mb (Stone, IAEA, INDC(NDS)-0833, 2021). A site's number counts its element's sites in the structure's order.", "At Ir1, a coarser mesh of k-points changes the quadrupole splitting by 0.03 mm/s.", "So its gradient, in 10²¹ V/m², isn't given as a value: Vzz = −0.58 along c and η = 0.", "At Ir3, a coarser mesh of k-points changes the quadrupole splitting by 0.01 mm/s.", "So its gradient, in 10²¹ V/m², isn't given as a value: Vzz = −0.21 along c and η = 0.", "By Löwdin's projections in the DFT code, Ir1's d orbitals hold 7.86 electrons, and dxy + dx²−y² − (dxz + dyz)/2 − dz² is 0.00, with z along the axis of Vzz; Ir2's d orbitals hold 8.11 electrons, and dxy + dx²−y² − (dxz + dyz)/2 − dz² is −0.08, with z along the axis of Vzz; Ir3's d orbitals hold 7.86 electrons, and dxy + dx²−y² − (dxz + dyz)/2 − dz² is +0.01, with z along the axis of Vzz. These counts move charge from anions to cations, so they compare only between sites with like neighbours, and to about 0.03 electron. A positive imbalance makes Vzz more positive, but uneven p orbitals, which aren't counted, often outweigh it.", "The isomer shift is against Ir metal, from the density at the nucleus by a straight line that is fitted to the measured shifts of 7 sites. So few sites make the known error itself unsure, and five of them are complex ions, which we calculated in salts of our own choice."]}, "run_times": {"this_property": ["r²SCAN single point with electric field gradients (10 atoms, 2,646 k-points): 2.2 min on 4 vCPUs (Intel Xeon).", "r²SCAN single point with electric field gradients on a coarser k-mesh as a check (10 atoms, 1,296 k-points): 82 s on 4 vCPUs (Intel Xeon).", "r²SCAN single point (10 atoms, 676 k-points): 27 s on 4 vCPUs (AMD EPYC).", "Together these used 16 vCPU-minutes."]}}